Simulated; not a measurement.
{"formula": "NdPt2", "space_group": "Fd-3m", "property": "relaxed structure and ground state", "method": {"name": "PBE", "program": "VASP 6.6.1", "in_general": "The crystal is relaxed with density functional theory in VASP, a plane-wave PAW code, using PBE, a GGA functional, with spin. DFT starts from a learned potential's guess (PET-MAD or PET-OMat) where that lies near the starting structure, and from the starting structure too where the guess goes far. A few collinear magnetic orders are tried wherever a moment survives, and the relaxation keeps the starting symmetry unless such an order lowers it. All this is at 0 K, for perfectly ordered crystals, without zero-point energy, spin–orbit coupling, a Hubbard U or long-range dispersion forces. VASP gives the energies, forces and stresses, and our own optimiser moves the atoms and the cell, with the stress corrected for the finite cutoff.", "caveats": ["Holding 4f in the core can leave false steps in formation energy against La and Lu, which keep it in the valence. We haven't measured them in PBE. A frozen 4f shell overstates the lanthanides' contraction. In our r²SCAN tests against measured cells, insulators' volumes were typically 2% too large with Pr or Nd and 1 to 2% too small with Dy to Tm, against 0.5% too large with Y, La or Lu.", "Our PAW files hold the 4f electrons of Nd in the core, as those of a trivalent ion, so its 4f moments and levels are left out unless a method treats that shell by name."]}, "notes": ["Nd is calculated as trivalent, with its 4f electrons held in the core, so their moment and levels are left out.", "Holding 4f in the core can leave false steps in formation energy against La and Lu, which keep it in the valence. We haven't measured them in PBE. A frozen 4f shell overstates the lanthanides' contraction. In our r²SCAN tests against measured cells, insulators' volumes were typically 2% too large with Pr or Nd and 1 to 2% too small with Dy to Tm, against 0.5% too large with Y, La or Lu."], "structure": {"origin_choice": 2, "cell": {"a": 7.805}, "sites": [["Nd", "8a", 0.125, 0.125, 0.125], ["Pt", "16d", 0.5, 0.5, 0.5]], "relaxed_in": "PBE", "starting_structure": "a measured one from the Crystallography Open Database", "before_relaxation": {"space_group": "Fd-3m", "origin_choice": 2, "cell": {"a": 7.694}, "sites": [["Nd", "8a", 0.125, 0.125, 0.125], ["Pt", "16d", 0.5, 0.5, 0.5]]}}, "values": {"volume_Å3_per_atom": 19.81, "density_g_per_cm3": 14.93, "formation_energy_eV_per_atom": -1.043, "band_gap_eV": 0.0, "magnetic_order_without_4f_moments": "none"}, "measured": ["Measured at an unlisted temperature: a = 7.694 Å (Compton and Matthias, Acta Crystallographica 12, 651, 1959; COD 2310887). The relaxed volume is 4.4% larger."], "notes_on_the_results": {"notes": ["Relaxed NdPt₂: space group Fd-3m, 6 atoms in the primitive cell, 19.81 Å³ per atom, 14.93 g/cm³", "Neighbours: Nd has 12 Pt at 3.24 Å and 4 Nd at 3.38 Å. Pt has 6 Pt at 2.76 Å and 6 Nd at 3.24 Å [icosahedron].", "Formation energy: −1.043 eV per atom, from double hcp Nd (space group P6_3/mmc) and fcc Pt (space group Fm-3m).", "Magnetism: no moments. No lower state came from starting with parallel spins. Nd's 4f moment is left out, since its 4f electrons are held in the core.", "Band gap (PBE): none, so it is a metal. The density of states at the Fermi level, averaged over about 0.1 eV, is 0.32 per eV per atom."]}, "run_times": {"this_calculation": ["The learned potential PET-OMat, first guess at the structure, which DFT may not use (6 atoms): 8 s on 4 vCPUs (Intel Xeon).", "VASP, PBE single point, 4 runs (6 atoms): from 10 s (6×6×6 k-mesh, light settings) to 33 s (6×6×6 k-mesh, spin-polarised, light settings) on 16 vCPUs (AMD EPYC), summing to 73 s.", "The learned potential PET-OMat, finite-difference Hessian to precondition DFT's relaxation (6 atoms): 12 s on 4 vCPUs (AMD EPYC).", "VASP, PBE relaxation (6 atoms, 6×6×6 k-mesh, 2 steps): 23 s on 16 vCPUs (Intel Xeon).", "VASP, PBE single point with band energies (6 atoms, 7×7×7 k-mesh, bands at 45 k-points): 39 s on 16 vCPUs (AMD EPYC).", "Together these used 37 vCPU-minutes."]}}